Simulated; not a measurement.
{"formula": "Fe2C", "space_group": "Pnnm", "property": "magnetic moments under pressure", "method": {"name": "r²SCAN, from cells of slightly less and more volume with the shape and atoms relaxed, at 0 K", "program": "dft", "known_error": "In our tests of r²SCAN on three strongly magnetic metals, the net moment's fall with pressure was within 12% of the measured one in two of them, but three times too small in YFe₂, and in 29 crystals whose d ln m/d ln V was 1 or more, another meta-GGA found no magnetic order in half, and typically differed by a factor of two in the rest."}, "notes": ["The remaining notes are on the crystal's structure and ground state.", "r²SCAN puts the magnetic metals Cr, Fe and Co too low in energy beside many of their compounds, so one that has been made can seem unstable, most of all where that element is among its competing phases.", "r²SCAN can give a metal moments that are too large, or that the real one lacks, and can choose the wrong order."], "caution": "The crystal's structure or ground state is in some doubt; see the notes after the results.", "structure": {"cell": {"a": 4.215, "b": 4.815, "c": 2.798}, "sites": [["Fe", "4g", 0.2492, 0.3419, 0], ["C", "2a", 0, 0, 0]], "relaxed_in": "r²SCAN", "starting_structure": "a calculated one from the Materials Project"}, "values": {"log_moment_slope_with_log_volume": 0.68, "hydrostatic_bulk_modulus_GPa": 238}, "ground_state": {"method": "r²SCAN", "program": "dft", "energy_above_hull_meV_per_atom": 199, "magnetic_order": "ferromagnetic", "kind_of_order_is_decided_in_this_method": false}, "notes_on_the_results": {"notes": ["With 2% less and more volume (steps of 0.02 in ln V), and the shape and atoms relaxed, in the same magnetic order, the pressure changes by +4.95 and −4.58 GPa, which is a bulk modulus of 238 GPa. Each 1% of volume changes a by 0.36%, b by 0.32% and c by 0.32%.", "The integral of the spin density's size, which is 1.50 μB per atom, changes by −1.47% when squeezed and by +1.26% when stretched, so d ln m/d ln V is 0.68. The net moment changes by −0.041 and +0.030 μB per formula unit.", "The remaining notes are on the crystal's structure and ground state.", "The magnetic order is undecided, since the lowest states are too close to rank with confidence."]}, "run_times": {"this_property": ["r²SCAN relaxation in a fixed cell, 6 runs (6 atoms, 1,500 k-points, spin-polarised): from 10 s (1 step) to 17 s (3 steps) on 16 vCPUs (AMD EPYC), summing to 79 s."]}}